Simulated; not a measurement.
{"formula": "MoO3", "space_group": "Pnma", "property": "relaxed structure and formation energy", "method": {"name": "r²SCAN+rVV10", "program": "dft", "known_error": "On layered crystals in our tests, it missed measured formation enthalpies by 0.08 eV per atom and volumes by 1.9% on average. Its competing phases and elements may have used one too. Put on one zero, their energies agreed within 0.13 meV per atom in nine of ten, but about one magnetic run in fifty ended in another state."}, "notes": ["A learned potential took the relaxation's first steps, and DFT finished it. No distortion of lower symmetry was looked for, except any that an order of spins or orbitals brings, so the crystal may be unstable against one.", "The hull is built from a list of measured and predicted phases of these elements, in the same method. Most of those were relaxed by a learned potential and then loosely by DFT, which in a few left the potential's cell as it was.", "In our tests the cohesive energies of 22 transition metals missed by 0.4 eV per atom on average, and a compound carries its elements' errors in proportion.", "A label such as O1 counts that element's sites, in the structure's order.", "The formation energy is relative to bcc Mo and O₂ molecules.", "A real form can lie above another if it is made at high pressure or temperature. DFT can also misrank two forms, as r²SCAN puts rutile above anatase, and hcp Co above bcc.", "The gap in r²SCAN+rVV10 is typically 20 to 30% too narrow, by our tests."], "values": {"formation_energy_eV_per_atom": -2.07, "energy_above_hull_meV_per_atom": 24, "cohesive_energy_eV_per_atom": 5.71, "band_gap_eV": 2.32, "gap_is_direct": false, "least_direct_gap_eV": 3.19, "density_g_per_cm3": 4.83, "volume_Å3_per_atom": 12.36, "magnetic_order": "none", "dimensions_of_bonding": 2, "is_polar": false, "nearest_neighbours_Å": {"Mo–O": 1.67}, "neighbours": {"Mo": "6 O (4 at 1.67 to 1.94 and 2 at 2.19 to 2.38 Å) [MoO₆ octahedron, uneven bonds, angles 73 to 105°]", "O1": "2 Mo at 1.74 and 2.19 Å (167° apart)", "O2": "1 Mo at 1.67 Å", "O3": "3 Mo (2 at 1.94 and 1 at 2.38 Å, the nearest two 143° apart)"}, "shortest_distances_of_other_pairs_Å": {"Mo–Mo": 3.48}, "lowest_mixture_of_other_formulas": [{"formula": "Mo9O26", "space_group": "C2/c", "share_of_atoms": 0.972, "formation_energy_eV_per_atom": -2.108, "structure_is_from": "the Materials Project"}, {"formula": "O2", "space_group": "C2/m", "share_of_atoms": 0.028, "formation_energy_eV_per_atom": -0.068, "structure_is_from": "the Materials Project"}], "energy_above_that_mixture_meV_per_atom": -19}, "measured": ["Measured at an unlisted temperature: a = 13.860 Å, b = 3.697 Å and c = 3.962 Å (Sitepu, Powder Diffraction, 2009; COD 9014987). The relaxed volume is 2.6% smaller. In the measured cell, the relaxed fractional coordinates put every atom within 0.07 Å of its measured place.", "The measured enthalpy of formation is −1.931 eV per atom, at room temperature, taken here to be of the form with space group Pnma (quoted by Friedrich et al., arXiv:1811.08952, 2018).", "The measured band gap is about 3.2 eV, an indirect gap, at an unstated temperature, taken here to be of the form with space group Pnma (quoted by Hanson et al., Advanced Functional Materials, 2017).", "The measured optical gap is about 3.2 eV, taking the gap as indirect, at an unstated temperature, by diffuse reflectance, on a nanocrystalline film, taken here to be of the form with space group Pnma (Lou et al., Scientific Reports, 2014).", "Another published value of the optical gap is 2.97 eV, taking the transition as indirect, at an unstated temperature, from a Tauc plot, on a film, taken here to be of the form with space group Pnma (de Melo et al., arXiv:2104.10245, 2021).", "The measured melting point is 1068 K (assessed by Kracek, U.S. Geological Survey Bulletin 1144-D, 1963).", "The measured heat capacity is 18.75 J/(K·mol of atoms), at 298 K (quoted by the CRC Handbook of Chemistry and Physics, 2000).", "The measured standard entropy is 19.43 J/(K·mol of atoms), at 298 K (quoted by the CRC Handbook of Chemistry and Physics, 2000).", "The measured highest Raman-active phonon that isn't an LO mode is 996 cm⁻¹, by Raman spectroscopy, on flakes (Sakib et al., arXiv:2309.05574, 2023).", "The measured refractive index is 1.99, for light polarised along a, at 900 nm, by spectroscopic ellipsometry (quoted by Debnath and Saha, RSC Advances, 2026). In this crystal's measurements the axes have been renamed where needed, so that they should be the calculated cell's. The papers may name them otherwise.", "A measured enthalpy of formation is usually for about 298 K, and from the elements in their standard states. It includes zero-point motion and the heat that the compound and its elements take up from 0 K, which a calculated formation energy leaves out.", "A measured gap includes the effects of vibrations and of spin–orbit coupling, which usually narrow it, and an optical one is lower again by the exciton's binding. Where the gap is indirect, a value that isn't said to be direct or indirect may be the lowest direct gap.", "Measured: band gap 3.2 eV (orthorhombic alpha-MoO3).", "Measured: band gap 3.0 eV (orthorhombic layered).", "Measured: cohesive energy 5.5367 eV per atom (rhombic, 0 K).", "Measured: cohesive energy 2136 kJ/mol (orthorhombic, atomization energy at 0 K).", "Measured: density 4.7 g/cm³ (rhombic).", "Measured: density 4.71 g/cm³ (molybdite, 299 K, X-ray density).", "Measured: density 4.6 g/cm³ (orthorhombic).", "Measured: formation enthalpy -737 kJ/mol.", "Measured: formation enthalpy -745.6 kJ/mol (MoO3 type, 298 K).", "Measured: formation enthalpy -180 kcal/mol, or -1.95 eV/atom.", "Measured: optical gap 3.05 eV.", "Measured on MoO3 (orthorhombic alpha-MoO3, Pnma): smallest direct gap 3.2 eV (nanostructure, diffuse reflectance spectroscopy).", "Measured: volume 12.69 Å³/atom (diffraction)."], "structure": {"cell": {"a": 13.767, "b": 3.677, "c": 3.906}, "sites": [["Mo", "4c", 0.105, 0.25, 0.0779], ["O", "4c", 0.0889, 0.25, 0.5206], ["O", "4c", 0.2256, 0.25, 0.0345], ["O", "4c", 0.4338, 0.25, 0.4999]], "relaxed_in": "r²SCAN+rVV10", "before_relaxation": {"source": "a measured one from the Crystallography Open Database", "space_group": "Pnma", "cell": {"a": 13.86, "b": 3.697, "c": 3.962}, "sites": [["Mo", "4c", 0.1013, 0.25, 0.085], ["O", "4c", 0.0881, 0.25, 0.5211], ["O", "4c", 0.2212, 0.25, 0.0348], ["O", "4c", 0.4361, 0.25, 0.5019]]}}, "notes_on_the_results": {"notes": ["Through its 6 O, Mo shares edges with 2 Mo, and corners with 4 Mo (Mo–O–Mo 143 to 167°).", "The strongest bonds, judged by their lengths, form layers, and the shortest contact between those is O–O at 2.77 Å.", "The crystal lies 24 meV per atom above another structure of this formula, in space group P2_1/c. That structure has a formation energy of −2.094 eV per atom and 12.6 Å³ per atom, and is listed with 16 atoms in its primitive cell. On its own mesh of k-points, that structure's gap is 2.3 eV in r²SCAN+rVV10.", "The relaxed crystal is itself among the listed phases, and the Materials Project or the COD lists a sample in its space group.", "No moments survive from a start with parallel spins.", "The band gap is indirect, from the zone-boundary point k = (0, 0.5, 0.5) to Γ. The least direct gap lies at Γ. Here k is in the reciprocal axes of the conventional cell."]}, "run_times": {"relaxation_and_ground_state": ["r²SCAN+rVV10 single point (16 atoms, 50 k-points, spin-polarised): 7 s on 4 vCPUs (AMD EPYC 9R45).", "r²SCAN+rVV10 relaxation, 2 runs (16 atoms): 15 s (196 k-points, 2 steps) and 17 s (50 k-points, 10 steps) on 4 vCPUs (Intel Xeon 6975P-C).", "r²SCAN+rVV10 single point with band energies, 2 runs (16 atoms, 50 k-points): 11 s (bands at 67 k-points) and 11 s (bands at 8 k-points) on 4 vCPUs (Intel Xeon).", "Together these used 4.1 vCPU-minutes."]}}